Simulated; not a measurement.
{"formula": "AlSnSbO6", "space_group": "P-31c", "property": "relaxed structure and formation energy", "method": {"name": "r²SCAN", "program": "dft", "known_error": "On oxides and halides in our tests, it missed measured formation enthalpies by 0.07 eV per atom and volumes by 1% on average. Its competing phases and elements may have used any of our builds. Put on one zero, their energies agreed within 0.13 meV per atom in nine of ten, but about one magnetic run in fifty ended in another state."}, "notes": ["A learned potential took the relaxation's first steps, and DFT finished it. No distortion of lower symmetry was looked for, except any that an order of spins or orbitals brings, so the crystal may be unstable against one.", "The values with spin–orbit coupling rest on a further run, with no atom moved. All the others leave it out.", "The hull is built from a list of measured and predicted phases of these elements, in the same method. Most of those were relaxed by a learned potential and then loosely by DFT, which in a few left the potential's cell as it was.", "Our list of phases has no other structure of this formula, so none was compared.", "The gap in r²SCAN is typically 20 to 30% too narrow, by our tests."], "structure": {"cell": {"a": 4.997, "c": 8.867}, "sites": [["Al", "2c", "1/3", "2/3", 0.25], ["Sn", "2b", 0, 0, 0], ["Sb", "2d", "2/3", "1/3", 0.25], ["O", "12i", 0.0113, 0.3521, 0.1323]], "relaxed_in": "r²SCAN", "before_relaxation": {"source": "a calculated one from the Alexandria database", "space_group": "P-31c", "cell": {"a": 5.062, "c": 8.974}, "sites": [["Al", "2c", "1/3", "2/3", 0.25], ["Sn", "2b", 0, 0, 0], ["Sb", "2d", "2/3", "1/3", 0.25], ["O", "12i", 0.0124, 0.354, 0.1323]]}}, "values": {"formation_energy_eV_per_atom": -2.124, "energy_above_hull_meV_per_atom": 42, "cohesive_energy_eV_per_atom": 5.06, "band_gap_eV": 2.51, "gap_is_direct": false, "least_direct_gap_eV": 2.53, "density_g_per_cm3": 6.3, "volume_Å3_per_atom": 10.65, "magnetic_order": "none", "formation_energy_with_spin_orbit_eV_per_atom": -2.117, "band_gap_with_spin_orbit_eV": 2.51, "least_direct_gap_with_spin_orbit_eV": 2.54, "dimensions_of_bonding": 3, "is_polar": false, "nearest_neighbours_Å": {"Al–O": 1.9, "Sb–O": 1.98, "Sn–O": 2.09}, "neighbours": {"Al": "6 O at 1.90 Å [AlO₆ octahedron, angles 86 to 93°]", "Sn": "6 O at 2.09 Å [SnO₆ octahedron]", "Sb": "6 O at 1.98 Å [SbO₆ octahedron, angles 82 to 95°]", "O": "1 Al at 1.90 Å, 1 Sb at 1.98 Å and 1 Sn at 2.09 Å"}, "shortest_distances_of_other_pairs_Å": {"Al–Sb": 2.88, "Al–Sn": 3.64, "Sn–Sb": 3.64}, "lowest_mixture_of_other_formulas": [{"formula": "AlSbO4", "space_group": "I4_1md", "share_of_atoms": 0.667, "formation_energy_eV_per_atom": -2.314, "structure_is_from": "OQMD"}, {"formula": "SnO2", "space_group": "P4_2/mnm", "share_of_atoms": 0.333, "formation_energy_eV_per_atom": -1.869, "structure_is_from": "the Materials Project"}], "energy_above_that_mixture_meV_per_atom": 42}, "notes_on_the_results": {"notes": ["Through its 6 O, Al shares edges with 3 Sb, and corners with 6 Sn. Through its 6 O, Sn shares corners with 6 Al and 6 Sb. Through its 6 O, Sb shares edges with 3 Al, and corners with 6 Sn.", "The formation energy is relative to fcc Al, grey Sn, rhombohedral Sb and O₂ molecules.", "No moments survive from a start with parallel spins.", "The band gap is indirect, from a point near k = (0.2, 0, 0) to Γ. At their nearest, the two edges' k-points lie 0.29 Å⁻¹ apart. The least direct gap lies at Γ. Here k is in the reciprocal axes of the conventional cell."]}, "run_times": {"relaxation_and_ground_state": ["The learned potential PET-MAD, first guess at the structure, which DFT may not use (18 atoms): 10 s on 4 vCPUs (Intel Xeon).", "r²SCAN single point, 3 runs (18 atoms): from 7 s (48 k-points) to 21 s (75 k-points, spin-polarised) on 4 vCPUs (AMD EPYC), summing to 44 s.", "r²SCAN relaxation (18 atoms, 75 k-points, 5 steps): 11 s on 4 vCPUs (AMD EPYC).", "r²SCAN single point with band energies, 4 runs (18 atoms, 75 k-points): from 9 s (bands at 11 k-points) to 16 s (bands at 55 k-points) on 4 vCPUs (AMD EPYC), summing to 46 s.", "r²SCAN+SOC single point with band energies (18 atoms, 48 k-points, bands at 8 k-points): 9 s on 16 vCPUs (AMD EPYC).", "Together these used 9.8 vCPU-minutes."]}}